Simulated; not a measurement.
{"formula": "Ti5Pt6Zn", "space_group": "Immm", "property": "relaxed structure and formation energy", "method": {"name": "r²SCAN", "program": "our DFT code", "known_error": "On alloys and other crystals with few anions or none in our tests, it missed measured formation enthalpies by 0.05 eV per atom and volumes by 1.5% on average. Its competing phases and elements may have used any of our builds. Put on one zero, their energies agreed within 0.13 meV per atom in nine of ten, but about one magnetic run in fifty ended in another state."}, "notes": ["A learned potential took the relaxation's first steps, and DFT finished it. No distortion of lower symmetry was looked for, except any that an order of spins or orbitals brings, so the crystal may be unstable against one.", "The values with spin–orbit coupling rest on a further run, with no atom moved and the spins started along c. All the others leave it out. In our tests on six compounds, our DFT code and VASP differed by 0.01 eV per atom on average in the coupling's effect on the formation energy.", "The hull is built from a list of measured and predicted phases of these elements, in the same method. Most of those were relaxed by a learned potential and then loosely by DFT, which in a few left the potential's cell as it was.", "In our tests the cohesive energies of 22 transition metals missed by 0.4 eV per atom on average, and a compound carries its elements' errors in proportion.", "The states at the Fermi level are averaged over about 0.1 eV.", "A label such as Ti1 counts that element's sites, in the structure's order.", "The formation energy is relative to ω-Ti (lower in r²SCAN than its usual form), fcc Pt and hcp Zn.", "Our list of phases has no other structure of this formula, so none was compared.", "r²SCAN can give a metal moments that are too large, or that the real one lacks, and can choose the wrong order."], "caution": "Some of these results are doubtful; see the notes after them.", "structure": {"cell": {"a": 3.986, "b": 7.62, "c": 11.992}, "sites": [["Ti", "2a", 0, 0, 0], ["Ti", "4i", 0, 0, 0.3305], ["Ti", "4j", 0.5, 0, 0.1635], ["Pt", "4h", 0, 0.2447, 0.5], ["Pt", "8l", 0, 0.2512, 0.1675], ["Zn", "2d", 0.5, 0, 0.5]], "relaxed_in": "r²SCAN", "before_relaxation": {"source": "a calculated one from the Alexandria database", "space_group": "Immm", "cell": {"a": 4.022, "b": 7.627, "c": 12.035}, "sites": [["Ti", "2a", 0, 0, 0], ["Ti", "4i", 0, 0, 0.3274], ["Ti", "4j", 0.5, 0, 0.1574], ["Pt", "4h", 0, 0.2404, 0.5], ["Pt", "8l", 0, 0.2522, 0.1681], ["Zn", "2d", 0.5, 0, 0.5]]}}, "values": {"formation_energy_eV_per_atom": -0.935, "energy_above_hull_meV_per_atom": 37, "cohesive_energy_eV_per_atom": 5.85, "band_gap_eV": 0.0, "states_at_fermi_level_per_eV_per_atom": 0.64, "unenhanced_sommerfeld_coefficient_mJ_per_K2_per_mol_of_atoms": 1.51, "density_g_per_cm3": 13.45, "volume_Å3_per_atom": 15.18, "magnetic_order": "antiferromagnetic", "kind_of_order_is_decided_in_this_method": false, "net_moment_μB_per_formula_unit": 0.0, "formation_energy_with_spin_orbit_eV_per_atom": -0.923, "band_gap_with_spin_orbit_eV": 0.0, "states_at_fermi_level_with_spin_orbit_per_eV_per_atom": 0.64, "dimensions_of_bonding": 3, "is_polar": false, "nearest_neighbours_Å": {"Pt–Zn": 2.73, "Ti–Pt": 2.74}, "neighbours": {"Ti1": "8 Pt (4 at 2.78 and 4 at 2.79 Å) and 4 Ti at 2.80 Å [cuboctahedron]", "Ti2": "8 Pt (2 at 2.74, 4 at 2.75 and 2 at 2.76 Å), 2 Ti at 2.83 Å and 2 Zn at 2.85 Å [cuboctahedron]", "Ti3": "8 Pt (6 at 2.76 and 2 at 2.77 Å) and 4 Ti (2 at 2.80 and 2 at 2.83 Å) [cuboctahedron]", "Pt1": "2 Zn at 2.73 Å, 6 Ti (4 at 2.76 and 2 at 2.79 Å) and 4 Pt at 2.83 Å [cuboctahedron]", "Pt2": "7 Ti at 2.74 to 2.78 Å, 1 Zn at 2.76 Å and 4 Pt (2 at 2.81 and 2 at 2.83 Å) [cuboctahedron]", "Zn": "8 Pt (4 at 2.73 and 4 at 2.76 Å) and 4 Ti at 2.85 Å [cuboctahedron]"}, "shortest_distances_of_other_pairs_Å": {"Zn–Zn": 3.99}, "lowest_mixture_of_other_formulas": [{"formula": "TiPt", "space_group": "P2_1/m", "share_of_atoms": 0.667, "formation_energy_eV_per_atom": -1.005, "structure_is_by_analogy": true}, {"formula": "TiPt2Zn", "space_group": "I4/mmm", "share_of_atoms": 0.333, "formation_energy_eV_per_atom": -0.906, "structure_is_from": "our own calculations"}], "energy_above_that_mixture_meV_per_atom": 37}, "notes_on_the_results": {"notes": ["The magnetic order is undecided, since the lowest states are too close to rank with confidence."]}, "run_times": {"relaxation_and_ground_state": ["The learned potential PET-MAD, first guess at the structure, which DFT may not use (12 atoms): 15 s on 4 vCPUs (AMD EPYC).", "Our DFT code, r²SCAN single point, 2 runs (12 atoms): 15 s (48 k-points, spin-polarised) and 15 s (288 k-points, light settings) on 4 vCPUs (AMD EPYC).", "Our DFT code, r²SCAN single point, 28 runs (spin-polarised): from 11 s (12 atoms, 288 k-points, light settings) to 74 s (24 atoms, 144 k-points, light settings) on 16 vCPUs, summing to 15 min.", "Our DFT code, r²SCAN relaxation, 2 runs (spin-polarised): 24 s (12 atoms, 189 k-points, 7 steps) and 64 s (24 atoms, 270 k-points, 5 steps) on 16 vCPUs (AMD EPYC).", "Our DFT code, r²SCAN single point, 2 runs (24 atoms, 144 k-points, spin-polarised, light settings): 61 to 98 s each on 16 vCPUs (AMD EPYC).", "Our DFT code, r²SCAN single point with band energies (24 atoms, 270 k-points, bands at 120 k-points, spin-polarised): 85 s on 16 vCPUs (AMD EPYC).", "Our DFT code, r²SCAN single point with density of states (24 atoms, 48 k-points, 384-point k-mesh for the density of states, spin-polarised): 38 s on 16 vCPUs (AMD EPYC).", "Our DFT code, r²SCAN+SOC single point with density of states (24 atoms, 48 k-points, 384-point k-mesh for the density of states): 2.5 min on 16 vCPUs (AMD EPYC).", "Together these used 6.3 vCPU-hours."]}}